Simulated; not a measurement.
{"formula": "La2Ni2O5", "space_group": "C2/c", "property": "quasiparticle band gap", "method": {"name": "G₀W₀ from r²SCAN, without phonons or spin–orbit coupling, but for the values that name the coupling", "program": "VASP 6.6.1", "known_error": "In our tests on 16 magnetic insulators of 3d metals, G₀W₀ from r²SCAN missed the measured gap, mostly an optical one, by 0.35 eV on average and by 1.1 at worst, and was usually too narrow."}, "notes": ["The d orbitals of Ni are filled as in the ground state, but neither r²SCAN nor G₀W₀ has a U.", "VASP gives the quasiparticle levels, in the ground state's magnetic order, and our own scripts extrapolate them in k-points and basis and interpolate them between k-points.", "Coordinates of k are in the reciprocal axes of the conventional cell.", "The remaining notes are on the crystal's structure and ground state.", "r²SCAN+U can choose the wrong magnetic order, or give one to a crystal that really has none."], "caution": "Some of these results are doubtful; see the notes after them.", "structure": {"cell": {"a": 7.837, "b": 7.805, "c": 7.513, "beta": 94.45}, "sites": [["La", "8f", 0.2483, 0.238, 0.2493], ["Ni", "4a", 0, 0, 0], ["Ni", "4b", 0, 0.5, 0], ["O", "4e", 0, 0.5561, 0.25], ["O", "8f", 0.0316, 0.2329, 0.4563], ["O", "8f", 0.2317, 0.0364, 0.9752]], "relaxed_in": "r²SCAN+U (U = 2.4 eV on Ni)", "starting_structure": "a calculated one from the Materials Project"}, "values": {"band_gap_eV": 2.22, "gap_type": "indirect, but nearly direct", "least_direct_gap_eV": 2.24, "least_direct_gap_at": "zone-boundary point k = (1, 0, 0)", "numerical_error_eV": 0.17, "band_gap_with_spin_orbit_eV": 2.23, "band_gap_in_r²SCAN_eV": 1.3, "quasiparticle_weight_at_valence_top": 0.66, "quasiparticle_weight_at_conduction_bottom": 0.67}, "ground_state": {"method": "r²SCAN+U", "program": "our DFT code", "energy_above_hull_meV_per_atom": 92, "band_gap_eV": 2.29, "magnetic_order": "antiferromagnetic"}, "notes_on_the_results": {"notes": ["Other k-points, in another valley or along a flat band, lie so near an edge in energy that whether the gap is direct is too close to tell.", "In r²SCAN+U the valence-band top lies elsewhere, at the zone-boundary point k = (0.5, 0.5, −0.5).", "By their charge within the atoms' spheres, the states at the top are 66% Ni d and 23% O p, and those at the bottom 75% Ni d. In these runs r²SCAN's own gap is 1.30 eV, and these two states lie 1.52 eV apart in it. The electrons' permittivity ε∞, in the RPA on r²SCAN's orbitals, is 6.3 on the finest mesh, and 5.6 on the one before. The quasiparticles' weights Z are 0.66 at the top and 0.67 at the bottom.", "Convergence: meshes of 2 and 8 k-points, with the screening and the empty bands cut off at 100 eV, put the two edge states 2.97 eV apart. Extrapolating the mesh changes that by −0.01 eV, and extrapolating the basis by −0.74 eV. These steps are numerical, and only their sum is G₀W₀'s gap. The basis's effect was found by G₀W₀ from r²SCAN+U on a coarse mesh, with cutoffs of up to 360 eV, and carried to these states by a fit on their orbitals. The gap's numerical error is about ±0.17 eV, mostly from the basis.", "With spin–orbit coupling and the spins along c, the gap is 2.23 eV. The shifts are those of like states in self-consistent r²SCAN+U, at the edges' k-points and others near them in energy. That run has a U of 4 eV, starts from the collinear filling of the d orbitals, and tries no other.", "The remaining notes are on the crystal's structure and ground state.", "Another structure of this formula, one from the Materials Project in space group Ima2, lies 15 meV per atom below the crystal."]}, "run_times": {"this_property": ["VASP, G₀W₀@r²SCAN quasiparticle energies with ground states in r²SCAN+U and r²SCAN, 3 runs (18 atoms, 608 bands, 100 eV screening cutoff, spin-polarised): from 5.5 min (2 k-points) to 21 min (2×2×2 k-mesh) on 16 vCPUs (Intel Xeon), summing to 32 min.", "VASP, G₀W₀@r²SCAN+U quasiparticle energies with their ground state (18 atoms, 2 k-points, 608 bands, 100 eV screening cutoff, spin-polarised): 3.9 min on 16 vCPUs (Intel Xeon).", "VASP, G₀W₀@r²SCAN+U quasiparticle energies with their ground state, 2 runs (18 atoms, 2 k-points, spin-polarised): 32 min (2,272 bands, 260 eV screening cutoff) and 99 min (3,648 bands, 360 eV screening cutoff) on 32 vCPUs.", "VASP, r²SCAN+U band energies with and without spin–orbit coupling, including their ground state (18 atoms, 2 k-points, spin-polarised): 22 min on 16 vCPUs (AMD EPYC).", "Together these used 86 vCPU-hours."]}}